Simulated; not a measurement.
{"formula": "C13H8AgF3N2O3S2", "space_group": "P-1", "property": "point defect", "of": {"defect": "F vacancy", "site": ["F", "2i", 0.4863, 0.7522, 0.9232]}, "method": {"name": "DD-RSH-CAM supercell at one k-point, with the atoms held where r²SCAN+rVV10 left them after a search in PBEsol, and corrected for its size", "program": "VASP 6.6.1, with our DFT code for the band gap and the permittivities, and pydefect 0.10.1 for the correction", "known_error": "Seven anion vacancies' levels were 0.2 eV from measured ones on average."}, "notes": ["The remaining notes are on the crystal's structure and ground state.", "r²SCAN+rVV10 puts Cu's and Ag's filled d levels too high, so such a compound's gap is typically 0.6 to 1.1 eV too narrow, and can close."], "caution": "Some of these results are doubtful; see the notes after them.", "structure": {"cell": {"a": 7.96, "b": 9.724, "c": 10.218, "alpha": 110.65, "beta": 100.42, "gamma": 97.08}, "sites": [["Ag", "2i", 0.2142, 0.3489, 0.3733], ["C", "2i", 0.0125, 0.9818, 0.1951], ["C", "2i", 0.0036, 0.7646, 0.3216], ["C", "2i", 0.1, 0.1565, 0.8742], ["C", "2i", 0.1054, 0.2633, 0.811], ["C", "2i", 0.1227, 0.0123, 0.3291], ["C", "2i", 0.1188, 0.9028, 0.3901], ["C", "2i", 0.2488, 0.5283, 0.1767], ["C", "2i", 0.3257, 0.6336, 0.1313], ["C", "2i", 0.3305, 0.1374, 0.5305], ["C", "2i", 0.3881, 0.7998, 0.833], ["C", "2i", 0.4377, 0.6383, 0.4013], ["C", "2i", 0.4667, 0.7437, 0.2255], ["C", "2i", 0.474, 0.2534, 0.6361], ["O", "2i", 0.1065, 0.6209, 0.8111], ["O", "2i", 0.113, 0.7081, 0.6149], ["O", "2i", 0.2898, 0.5266, 0.6436], ["N", "2i", 0.2407, 0.1446, 0.4125], ["N", "2i", 0.3042, 0.5306, 0.3096], ["H", "2i", 0.0147, 0.0667, 0.149], ["H", "2i", -0.0004, 0.682, 0.37], ["H", "2i", 0.1371, 0.4414, 0.1077], ["H", "2i", 0.187, 0.1818, 0.9781], ["H", "2i", 0.1964, 0.3701, 0.8654], ["H", "2i", 0.2735, 0.6295, 0.0243], ["H", "2i", 0.4743, 0.639, 0.5091], ["H", "2i", 0.4694, 0.1739, 0.8081], ["S", "2i", 0.2033, 0.6463, 0.7115], ["S", "2i", 0.2726, 0.9706, 0.5525], ["F", "2i", 0.3308, 0.9179, 0.9122], ["F", "2i", 0.4863, 0.7522, 0.9232], ["F", "2i", 0.4915, 0.8459, 0.7605]], "relaxed_in": "r²SCAN+rVV10", "starting_structure": "a measured one from the Crystallography Open Database"}, "values": {"stable_charges": null, "transition_levels": null}, "ground_state": {"method": "r²SCAN+rVV10", "program": "our DFT code", "energy_above_hull_meV_per_atom": 294, "magnetic_order": "none"}, "notes_on_the_results": {"notes": ["Charges from +3 to −1 were calculated, in a supercell of 128 atoms whose images lie 11.4 Å apart. There, at one mean-value k-point, away from Γ, VASP relaxed eleven defect structures with PBEsol, and then, with r²SCAN+rVV10, the best at each charge that the defect held. A relaxation stops, often at its first step in the second functional, once it is predicted to gain under 4 meV more in the first or 8 meV in the second, and that gain is counted. One that runs out of steps may have up to 50 meV left. The size correction (after Kumagai and Oba) uses a static permittivity of 3.4 to 4.6 by axis. Of three sites it is on the one that is lowest at a charge of +1, by 0.07 and 0.13 eV in PBEsol. Its other charges were started only there, and on another site its levels may differ.", "The defect's levels aren't settled, since at a charge of +2 a run didn't finish or didn't settle. The study goes on without counting those runs of the defect, so none of the numbers below is settled. That leaves no calculated state at a charge of +2, though one there may be stable. It may lie far lower, so any formation energy below may be far too high, and any charge beyond those that were calculated is a guess.", "VASP then ran DD-RSH-CAM on three of the defect's structures and on the perfect cell, with the atoms held. Those are the states that were stable in r²SCAN or might become so, and the hybrid hasn't tested any other charge. The valence-band top is the perfect cell's highest level, moved by r²SCAN's step from its k-point to the true top, and the gap of 4.9 eV is DD-RSH-CAM's by our DFT code. DD-RSH-CAM's share of exact exchange falls from 100% at short range to 33% at long range, which is the inverse of the crystal's electronic permittivity, and is half way between at 0.4 Å.", "As the Fermi level rises through the gap, the defect's charge goes from +1 to 0, then −1. (+1/0) lies 0.30 eV above the valence-band top and 4.59 eV below the conduction-band bottom. (0/−1) lies 3.82 eV above the valence-band top and 1.07 eV below the conduction-band bottom.", "Counting from the valence-band top, the study from r²SCAN+rVV10's energies, in HSE06's gap of 3.4 eV, has (0/−1) at 2.87 eV. That puts (0/−1) 0.54 eV below HSE06's conduction-band bottom.", "At a charge of +1, its nearest C (at first 1.34 Å away) moves about 0.35 Å outwards. At a charge of 0, with one unpaired electron and 70% of the atoms' spin on one C, its nearest C (at first 1.34 Å away) moves by under 0.05 Å on average. At a charge of −1, its nearest C (at first 1.34 Å away) moves about 0.3 Å inwards.", "At a charge of +1, DD-RSH-CAM leaves a force of 2.3 eV/Å, net of any in the perfect cell, on an atom, so that state might gain up to some tenths of an eV by relaxing.", "At a charge of +2 at least one starting structure didn't settle, or rearranged the whole cell, and is left out.", "The remaining notes are on the crystal's structure and ground state.", "Its volume ends 6% smaller than in the measured structure from which it began. The calculation leaves out thermal and zero-point expansion."]}, "run_times": {"this_property": ["Our DFT code, r²SCAN DFPT permittivity and Born charges with their ground state (64 atoms, 36 k-points, further k-points of its own for the field's response): 83 s on 16 vCPUs (Intel Xeon).", "Our DFT code, RPA@r²SCAN dielectric matrix at one q-point with its ground state (64 atoms, 1 k-point, 2,973 empty bands, 100 eV screening cutoff): 68 s on 16 vCPUs (AMD EPYC).", "Our DFT code, DD-RSH-CAM single point (64 atoms, 12 k-points): 4.9 min on 32 vCPUs (Intel Xeon).", "Our DFT code, DD-RSH-CAM's screened stand-in single point with band energies (64 atoms, 12 k-points, bands at 2 k-points): 8.4 min on 32 vCPUs (Intel Xeon).", "Our DFT code, r²SCAN single point, 2 runs (64 atoms): 12 s (18 k-points) and 35 s (80 k-points) on 16 vCPUs (AMD EPYC).", "Our DFT code, r²SCAN single point with band energies, 3 runs (64 atoms): from 25 s (36 k-points, bands at 4 k-points) to 35 s (18 k-points, bands at 65 k-points) on 16 vCPUs, summing to 86 s.", "Our DFT code, HSE06 single point with band energies (64 atoms, 12 k-points, bands at 2 k-points): 6.7 min on 32 vCPUs (Intel Xeon).", "Our DFT code, r²SCAN DFPT Γ-point phonons, permittivity and Born charges with their ground state (64 atoms, 36 k-points, further k-points of its own for the field's response): 3.7 min on 16 vCPUs (AMD EPYC).", "pydefect, finite-size charge corrections, 11 runs: 2 to 3 s each on 4 vCPUs, summing to 27 s.", "Its runs, timed or not, include those on the perfect crystal, and the semilocal search for the defect's structures."]}}